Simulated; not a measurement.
{"formula": "AgPdInF6", "space_group": "P4_2nm", "property": "refractive index and optical absorption", "method": {"name": "r²SCAN by independent particles, moved to HSE06's gap, without excitons, local fields, phonons or spin–orbit coupling", "program": "dft", "known_error": "We have no test on magnets, and in our tests on 54 other crystals with direct gaps over 1.2 eV, it missed the refractive index measured below the gap by 3% on average."}, "notes": ["Spin–orbit coupling, which is left out, may change the gap and this spectrum.", "The onsets share the error of HSE06's gap. In our one test on a magnet of a 4d or 5d metal HSE06's gap was about 2 eV wider than the measured one, and in 44 magnetic insulators of 3d metals it missed by 0.7 eV on average.", "The remaining notes are on the crystal's structure and ground state.", "r²SCAN can choose the wrong magnetic order, or give one to a crystal that really has none."], "caution": "Some of these results are doubtful; see the notes after them.", "values": {"refractive_index_at_long_wavelengths": 1.66, "electronic_permittivity": 2.74, "refractive_index_at_589_nm": 1.72, "refractive_index_at_589_nm_by_polarisation": {"across c": 1.72, "along c": 1.73}, "birefringence_at_long_wavelengths": 0.015, "birefringence_at_589_nm": 0.012, "abbe_number": 8.1, "onset_of_direct_absorption_at_1_per_μm_eV": 2.95, "onset_above_band_gap_eV": 0.03, "onset_of_direct_absorption_at_10_per_μm_eV": 2.98, "direct_absorption_at_589_nm_per_μm": 0, "efficiency_of_an_ideal_solar_cell_0.5_μm_thick_by_direct_absorption_percent": 4.3}, "structure": {"cell": {"a": 5.144, "c": 10.277}, "sites": [["Ag", "2a", 0, 0, 0], ["Pd", "2a", 0, 0, 0.331], ["In", "2a", 0, 0, 0.6668], ["F", "4c", 0.1777, 0.1777, 0.5052], ["F", "4c", 0.2021, 0.2021, 0.8112], ["F", "4c", 0.2142, 0.2142, 0.1801]], "relaxed_in": "r²SCAN", "starting_structure": "a calculated one from the Alexandria database"}, "ground_state": {"method": "r²SCAN", "program": "dft", "energy_above_hull_meV_per_atom": 41, "magnetic_order": "antiferromagnetic"}, "notes_on_the_results": {"notes": ["Every transition is moved up by 1.59 eV, which makes the least direct gap 2.95 eV, as in HSE06. The band gap in HSE06 is 2.92 eV, and without phonons nothing is absorbed between the two.", "The transition across r²SCAN's least direct gap is weak: its Kane energy 2|p|²/m is 0.02 eV, as a mean over polarisations (0.02 across c and 0.03 along c). Several states lie at each end, and the Kane energy is summed over those at one end. No transition at that point up to 3.0 eV higher has a mean Kane energy of 1 eV. But absorption is strong just above that gap, so the transition across the least direct gap doesn't describe the edge.", "Up to 10 eV, the mean ε₂, smoothed by 0.1 eV, has peaks of 2.2 at 3.2 eV, 0.58 at 4.0 eV, 0.65 at 4.4 eV and 2.3 at 7.2 eV.", "Sunlight (AM1.5G) offers 2.3 mA/cm² above the band gap of 2.92 eV, of which a film 500 nm thick on a mirror, with no reflection at its front, absorbs 1.8. With only the radiative loss of a perfect absorber with that gap, a film's efficiency would be 4.3%. That is as uncertain as the absorption near the edge.", "The shift exceeds the gap that it corrects, so the strength of the absorption near the edge is uncertain. Where that absorption is strong, the index is uncertain too, even at long wavelengths. In a magnet one shift for all transitions is crude, and those within an ion's own shell, which colour many such crystals, are missing.", "The order of its spins splits polarisations that the given structure makes alike, so the spread of the onsets is unsure, and the birefringence may owe something to that order.", "The remaining notes are on the crystal's structure and ground state.", "Without a U, the gap in r²SCAN of a compound with moments on an open d shell can be several times too narrow."]}, "run_times": {"this_property": ["HSE06 single point with band energies (36 atoms, 12 k-points, bands at 6 k-points, spin-polarised): 95 s on 32 vCPUs (AMD EPYC).", "r²SCAN single point with independent-particle optics (36 atoms, 72 k-points, 317 bands, k·p interpolation between the k-points, spin-polarised): 3.5 min on 16 vCPUs (AMD EPYC).", "r²SCAN single point with independent-particle optics (36 atoms, 72 k-points, 1 k-point for the optics, 67 empty bands, spin-polarised): 72 s on 16 vCPUs (AMD EPYC).", "Together these used 2.1 vCPU-hours."]}}